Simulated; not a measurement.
{"formula": "AgB3O5", "space_group": "Pna2_1", "property": "elastic stiffness", "method": {"name": "r²SCAN, from the stresses under strains of about 1% with the atoms relaxed, at 0 K", "program": "dft", "known_error": "In our tests of r²SCAN on semiconductors and insulators without moments, the bulk modulus was typically 6% from the measured one (167 crystals), and the shear modulus 4%, mostly too high (57)."}, "notes": ["The constants are the independent ones, in Voigt's notation, with x along a and y in the plane of a and b.", "The first three moduli are a polycrystal's, as Hill's means of Reuss's and Voigt's bounds, and they give the sound speeds and the Debye temperature. The hydrostatic bulk modulus is a single crystal's, in the limit of zero pressure. The minimum conductivity is Cahill's estimate of what vibrations alone would carry in the same solid fully disordered, at high temperature, and isn't the crystal's.", "An elastically stable crystal can still have unstable vibrations.", "The remaining notes are on the crystal's structure and ground state.", "r²SCAN puts Cu's and Ag's filled d levels too high, so such a compound's gap is typically 0.8 to 1.5 eV too narrow, and can close."], "values": {"bulk_modulus_GPa": 131, "shear_modulus_GPa": 58.7, "young_modulus_GPa": 153, "poisson_ratio": 0.3, "elastically_stable": true, "elastic_constants_GPa": {"C11": 169, "C12": 113, "C13": 96.8, "C22": 287, "C23": 86.8, "C33": 165, "C44": 55.6, "C55": 64.6, "C66": 80.1}, "density_g_per_cm3": 4.39, "hydrostatic_bulk_modulus_GPa": 127, "bulk_modulus_bounds_GPa": [127, 135], "shear_modulus_bounds_GPa": [55.7, 61.7], "universal_anisotropy_index": 0.6, "bulk_over_shear_modulus": 2.23, "young_moduli_along_x_y_z_GPa": [96.6, 207, 107], "linear_compressibilities_along_x_y_z_per_TPa": [3.02, 1.19, 3.67], "longitudinal_sound_speed_km_per_s": 6.9, "transverse_sound_speed_km_per_s": 3.66, "mean_sound_speed_km_per_s": 4.09, "debye_temperature_K": 579, "minimum_lattice_thermal_conductivity_W_per_m_K": 1.8}, "structure": {"cell": {"a": 10.349, "b": 8.317, "c": 3.874}, "sites": [["Ag", "4a", 0.0776, 0.0877, 0], ["B", "4a", 0.028, 0.3981, 0.4226], ["B", "4a", 0.1636, 0.7447, 0.1554], ["B", "4a", 0.1861, 0.4584, 0.9647], ["O", "4a", 0.035, 0.7448, 0.0617], ["O", "4a", 0.0727, 0.5072, 0.7214], ["O", "4a", 0.1324, 0.3518, 0.2137], ["O", "4a", 0.2058, 0.8882, 0.2849], ["O", "4a", 0.2352, 0.6095, 0.1166]], "relaxed_in": "r²SCAN", "starting_structure": "a calculated one from the Materials Project"}, "ground_state": {"method": "r²SCAN", "program": "dft", "energy_above_hull_meV_per_atom": 7, "magnetic_order": "none"}, "notes_on_the_results": {"notes": ["The remaining notes are on the crystal's structure and ground state.", "The crystal lies 7 meV per atom above another structure of this formula, one built by analogy with a form of LiB₃O₅, in space group Pna2_1 too but 11% larger in volume."]}, "run_times": {"this_property": ["r²SCAN relaxation in a fixed cell for the elastic constants, 7 runs (36 atoms, 60 k-points): from 20 s (2 steps) to 53 s (6 steps) on 16 vCPUs (AMD EPYC), summing to 4.3 min."]}}